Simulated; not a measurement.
{"material": "HfO2 with Al on 3.12% of the cation sites, Gd on 3.12% of the cation sites and compensating vacancies on 1.56% of the O sites, stress-free", "wanted": "its permittivity, stiffness and piezoelectric constants", "series": ["HfO2 with 1 X on cation sites, 1 Gd on cation sites and 1 anion vacancy, in a cell of 32 formula units, stress-free: the element X changes", "HfO2 with 1 Al on cation sites, 1 X on cation sites and 1 anion vacancy, in a cell of 32 formula units, stress-free: the element X changes", "Fluorite oxides with 1 Al on cation sites, 1 Gd on cation sites and 1 anion vacancy, in a cell of 32 formula units, stress-free: the host changes", "HfO2 with n Al on cation sites, n Gd on cation sites and n anion vacancies, in a cell of 32 formula units, stress-free: the number n changes"], "method": "Plane-wave PAW DFT in our DFT code, at 0 K, in a neutral periodic cell of 32 formula units, Hf30AlGdO63, with a smooth cutoff centred at 570 eV (510 in HSE06). Structures were searched with the learned potential PET-MAD, and relaxed on the forces of r²SCAN+rVV10. The cations are in one fixed quasi-random arrangement. Vacancies and guest anions are on the lowest sites that a search of each stress-free phase found. The search for the tetragonal phase leans against forms in which Hf and Zr lose their eighth bond, so such a form can lie lower. The cell's edges are relaxed and its angles held, but for the monoclinic one. The 4f shell of Gd is held in the core. Values in r²SCAN, PBEsol, LDA and HSE06 are each relaxed again in that functional, on its own lattice. Gaps are between the last filled and the first empty level on four k-points that include Γ, after a search for lower electronic states. Optical permittivities and Born charges are by perturbation theory, on k-points that our DFT code refines. The ions' harmonic response, the stiffness and the Berry phases are by finite differences on the k-point (¼, ¼, ¼), and in HSE06 on those four points.", "definitions": "Permittivities are relative and at fixed strain, stiffnesses are at fixed field, and piezoelectric constants are the proper ones. All are those of one domain, with no part from moving walls, hopping defects or a change of phase. Axes 1, 2 and 3 are x, y and z, which lie along or near each cell's a, b and c. In the polar phase a is the long axis, and c points along the polarisation as counted from the fluorite structure. The tetragonal phase has a cell like the fluorite's, and its fourfold axis is that of its largest shift, which is usually a. d33f is along c, with the plane across it clamped. A mean is a third of the trace. The effective polar frequency is that at which one vibration with all the Born charges' strength would give the ions' part of the permittivity. The shifts are means along axis 3, for a field or a strain along it, and linearity is tested only there. Coordinations are Hoppe's effective ones.", "known_errors": ["Mean errors of r²SCAN+rVV10 against measurements at room temperature, with marks that were set beforehand: monoclinic and polar fluorites' static permittivity, 17% on 4 values (mark 25%); bulk yttria-stabilised zirconia's static permittivity, 21% on 4 values (mark 20%) and 44% on 1 change with doping, which misses; doped tetragonal and cubic films' static permittivity, 41% on 6 values (mark 25%), which misses; yttria-stabilised zirconia's optical permittivity, 9% on 1 value (mark 10%).", "For HfO2 and its alloys alone, the sizes were off by these amounts: static permittivity −31 to +145% (8 values).", "For ZrO2 and its alloys alone, the sizes were off by these amounts: static permittivity −11 to +27% (6 values); optical permittivity +9% (1 value).", "Laboratories differ by up to about half on these permittivities. Stiffnesses, piezoelectric constants, strained films and uncompensated vacancies weren't checked against measurements.", "Against denser k-meshes, in one or two doped cells, the semilocal permittivities, stiffnesses and e33 moved by 0.2% at most, and the shears' e by under 2%, but the one k-point splits tetragonal HfO2's two equal principal values by up to 6%.", "In 16 polar cells VASP, along our DFT code's patterns of shifts, differed on average by 2.9% in the ions' part of ε33, 3.7% in e33 and 0.6% in C33.", "In 3 doped hafnias, the standard deviation between two or three quasi-random arrangements was 0 to 2% in the monoclinic phase's mean static permittivity, 1 to 5% in the polar one's, 18 to 39% in the tetragonal one's and 7 to 43% in e33.", "In 5 doped zirconias, the standard deviation between two or three quasi-random arrangements was 0 to 1% in the monoclinic phase's mean static permittivity, 1 to 10% in the polar one's, 2 to 7% in the tetragonal one's and 3 to 32% in e33."], "doubts": ["Some of these results are doubtful; see the notes after them."], "phases": {"polar orthorhombic (Pca2₁)": {"mean_static_permittivity": {"r²SCAN+rVV10": 21.1, "r²SCAN": 21.9, "PBEsol": 22.5, "LDA": 21.3, "HSE06": 21.2}, "static_permittivity_11_22_33": {"r²SCAN+rVV10": [18.3, 22.7, 22.3], "r²SCAN": [18.8, 23.7, 23.1], "PBEsol": [19.5, 24.6, 23.4], "LDA": [18.6, 23.2, 22.0], "HSE06": [18.1, 22.8, 22.7]}, "mean_optical_permittivity": {"r²SCAN+rVV10": 4.64, "r²SCAN": 4.61, "PBEsol": 5.03, "LDA": 5.05, "HSE06": 4.33}, "e33_C_per_m2": {"r²SCAN+rVV10": -1.45, "r²SCAN": -1.35, "PBEsol": -1.39, "LDA": -1.52, "HSE06": -1.38}, "e31_C_per_m2": {"r²SCAN+rVV10": -1.7, "r²SCAN": -1.98, "PBEsol": -1.67, "LDA": -1.37, "HSE06": -2.04}, "e32_C_per_m2": {"r²SCAN+rVV10": -1.41, "r²SCAN": -1.4, "PBEsol": -1.38, "LDA": -1.36, "HSE06": -1.36}, "e15_C_per_m2": {"r²SCAN+rVV10": -0.22, "r²SCAN": -0.3, "PBEsol": -0.21, "LDA": -0.13, "HSE06": -0.32}, "e24_C_per_m2": {"r²SCAN+rVV10": 0.68, "r²SCAN": 0.66, "PBEsol": 0.72, "LDA": 0.76, "HSE06": 0.58}, "d33_pm_per_V": {"r²SCAN+rVV10": -2.2, "r²SCAN": -1.8, "PBEsol": -2.2, "LDA": -2.6, "HSE06": -1.9}, "d31_pm_per_V": {"r²SCAN+rVV10": -3.5, "r²SCAN": -5.0, "PBEsol": -3.6, "LDA": -2.0, "HSE06": -5.5}, "d32_pm_per_V": {"r²SCAN+rVV10": -1.6, "r²SCAN": -1.3, "PBEsol": -1.6, "LDA": -1.7, "HSE06": -1.1}, "d15_pm_per_V": {"r²SCAN+rVV10": -2.7, "r²SCAN": -4.0, "PBEsol": -2.8, "LDA": -1.5, "HSE06": -4.6}, "d24_pm_per_V": {"r²SCAN+rVV10": 7.7, "r²SCAN": 7.7, "PBEsol": 8.9, "LDA": 8.9, "HSE06": 6.6}, "d33f_pm_per_V": {"r²SCAN+rVV10": -3.67, "r²SCAN": -3.44, "PBEsol": -3.69, "LDA": -3.86, "HSE06": -3.49}, "C11_C22_C33_GPa": {"r²SCAN+rVV10": [358, 398, 395], "r²SCAN": [332, 396, 395], "PBEsol": [343, 380, 378], "LDA": [382, 399, 392], "HSE06": [322, 401, 398]}, "C23_C13_C12_GPa": {"r²SCAN+rVV10": [131, 107, 141], "r²SCAN": [129, 97, 131], "PBEsol": [127, 105, 136], "LDA": [135, 122, 155], "HSE06": [129, 90, 127]}, "C44_C55_C66_GPa": {"r²SCAN+rVV10": [88, 83, 124], "r²SCAN": [87, 75, 118], "PBEsol": [82, 77, 117], "LDA": [86, 86, 127], "HSE06": [88, 71, 117]}, "Hill_bulk_and_shear_moduli_GPa": {"r²SCAN+rVV10": [212, 108], "r²SCAN": [203, 104], "PBEsol": [204, 101], "LDA": [222, 108], "HSE06": [200, 104]}, "gap_eV": {"r²SCAN+rVV10": 4.22, "r²SCAN": 4.32, "PBEsol": 3.78, "LDA": 3.72, "HSE06": 5.47}, "lattice_constants_A": {"r²SCAN+rVV10": [5.24, 5.029, 5.064], "r²SCAN": [5.259, 5.041, 5.079], "PBEsol": [5.237, 5.029, 5.062], "LDA": [5.187, 4.989, 5.018], "HSE06": [5.26, 5.045, 5.082]}, "what_explains_them_in_r²SCAN+rVV10": {"volume_per_cation_site_A3": 33.37, "density_g_per_cm3": 10.181, "by_element": {"Al": {"coordination": 4.9, "bond_A": 1.882, "bader_charge_e": 2.57, "mean_born_charge_e": 3.1, "shift_against_O_pm_per_MV_per_cm": 0.67, "shift_against_O_pm_per_percent_of_strain": -1.38}, "Hf": {"coordination": 6.6, "bond_A": 2.126, "bader_charge_e": 2.73, "mean_born_charge_e": 5.17, "shift_against_O_pm_per_MV_per_cm": 0.74, "shift_against_O_pm_per_percent_of_strain": -1.03}, "Gd": {"coordination": 6.8, "bond_A": 2.285, "bader_charge_e": 2.21, "mean_born_charge_e": 4.01, "shift_against_O_pm_per_MV_per_cm": 0.88, "shift_against_O_pm_per_percent_of_strain": -1.81}, "O": {"coordination": 3.3, "bond_A": 2.119, "bader_charge_e": -1.38, "mean_born_charge_e": -2.57}}, "largest_shear_stress_that_the_held_shape_leaves_GPa": 1.0, "anions'_mean_polar_shift_A": 0.256, "vacancies'_and_guest_anions'_sites": [{"what": "anion vacancy", "bonded_sites": ["Al", "Hf", "Hf"], "nearest_dopant_A": 2.0}], "effective_polar_frequency_per_cm": 304, "ions'_part_of_the_permittivity_33": {"linear": 17.7, "between fields of ±1 MV/cm": 17.7}, "with_the_ions_clamped": {"e33_C_per_m2": 0.57, "C33_GPa": 448}, "ions'_part_of_e33_C_per_m2": {"linear": -2.01, "between strains of ±0.5%": -2.02}}}, "tetragonal (P4₂/nmc)": {"mean_static_permittivity": {"r²SCAN+rVV10": 34.1, "r²SCAN": 30.3, "PBEsol": 36.0, "LDA": 35.6, "HSE06": 28.3}, "static_permittivity's_principal_values": {"r²SCAN+rVV10": [19.4, 38.5, 44.5], "r²SCAN": [19.0, 34.6, 37.4], "PBEsol": [20.6, 41.0, 46.4], "LDA": [20.2, 36.9, 49.8], "HSE06": [18.7, 31.0, 35.3]}, "mean_optical_permittivity": {"r²SCAN+rVV10": 4.65, "r²SCAN": 4.6, "PBEsol": 5.04, "LDA": 5.07, "HSE06": 4.32}, "Hill_bulk_and_shear_moduli_GPa": {"r²SCAN+rVV10": [192, 63]}, "gap_eV": {"r²SCAN+rVV10": 4.93, "r²SCAN": 4.96, "PBEsol": 4.37, "LDA": 4.31, "HSE06": 6.12}, "lattice_constants_A": {"r²SCAN+rVV10": [5.185, 5.071, 5.064], "r²SCAN": [5.22, 5.092, 5.078], "PBEsol": [5.179, 5.071, 5.063], "LDA": [5.12, 5.028, 5.021], "HSE06": [5.215, 5.094, 5.08]}, "share_of_Hf_and_Zr_with_eight_bonds_of_those_that_vacancies_allow": {"r²SCAN+rVV10": 0.5, "r²SCAN": 0.34, "PBEsol": 0.5, "LDA": 0.57, "HSE06": 0.34}, "what_explains_them_in_r²SCAN+rVV10": {"volume_per_cation_site_A3": 33.29, "density_g_per_cm3": 10.205, "by_element": {"Al": {"coordination": 4.0, "bond_A": 1.773, "bader_charge_e": 2.57, "mean_born_charge_e": 2.93, "shift_against_O_pm_per_MV_per_cm": -2.01}, "Hf": {"coordination": 6.6, "bond_A": 2.13, "bader_charge_e": 2.73, "mean_born_charge_e": 5.2, "shift_against_O_pm_per_MV_per_cm": 2.07}, "Gd": {"coordination": 7.5, "bond_A": 2.34, "bader_charge_e": 2.22, "mean_born_charge_e": 4.03, "shift_against_O_pm_per_MV_per_cm": 1.88}, "O": {"coordination": 3.2, "bond_A": 2.119, "bader_charge_e": -1.38, "mean_born_charge_e": -2.59}}, "largest_shear_stress_that_the_held_shape_leaves_GPa": 0.8, "anions'_mean_tetragonal_shift_along_a_b_c_A": [0.28, 0.06, 0.0], "vacancies'_and_guest_anions'_sites": [{"what": "anion vacancy", "bonded_sites": ["Al", "Hf", "Hf", "Hf"], "nearest_dopant_A": 2.1}], "effective_polar_frequency_per_cm": 227, "ions'_part_of_the_permittivity_33": {"linear": 36.5, "between fields of ±1 MV/cm": 47.5}}}, "monoclinic (P2₁/c)": {"mean_static_permittivity": {"r²SCAN+rVV10": 17.4, "r²SCAN": 17.8, "PBEsol": 18.6, "LDA": 17.7, "HSE06": 17.1}, "static_permittivity's_principal_values": {"r²SCAN+rVV10": [14.8, 18.4, 19.0], "r²SCAN": [15.2, 18.8, 19.4], "PBEsol": [15.8, 19.8, 20.3], "LDA": [14.9, 18.6, 19.5], "HSE06": [14.9, 17.9, 18.6]}, "mean_optical_permittivity": {"r²SCAN+rVV10": 4.52, "r²SCAN": 4.49, "PBEsol": 4.88, "LDA": 4.91, "HSE06": 4.21}, "Hill_bulk_and_shear_moduli_GPa": {"r²SCAN+rVV10": [190, 101]}, "gap_eV": {"r²SCAN+rVV10": 4.43, "r²SCAN": 4.46, "PBEsol": 3.92, "LDA": 3.88, "HSE06": 5.57}, "lattice_constants_A": {"r²SCAN+rVV10": [5.252, 5.104, 5.179], "r²SCAN": [5.282, 5.126, 5.182], "PBEsol": [5.262, 5.109, 5.174], "LDA": [5.206, 5.06, 5.137], "HSE06": [5.29, 5.139, 5.175]}, "what_explains_them_in_r²SCAN+rVV10": {"angles_deg": [90.0, 90.0, 99.4], "volume_per_cation_site_A3": 34.24, "density_g_per_cm3": 9.921, "by_element": {"Al": {"coordination": 4.9, "bond_A": 1.905, "bader_charge_e": 2.59, "mean_born_charge_e": 3.32, "shift_against_O_pm_per_MV_per_cm": 0.49}, "Hf": {"coordination": 6.6, "bond_A": 2.123, "bader_charge_e": 2.72, "mean_born_charge_e": 5.1, "shift_against_O_pm_per_MV_per_cm": 0.52}, "Gd": {"coordination": 6.7, "bond_A": 2.279, "bader_charge_e": 2.2, "mean_born_charge_e": 3.95, "shift_against_O_pm_per_MV_per_cm": 0.47}, "O": {"coordination": 3.4, "bond_A": 2.119, "bader_charge_e": -1.37, "mean_born_charge_e": -2.55}}, "largest_shear_stress_that_the_held_shape_leaves_GPa": 0.5, "vacancies'_and_guest_anions'_sites": [{"what": "anion vacancy", "bonded_sites": ["Al", "Hf", "Hf"], "nearest_dopant_A": 2.0}], "effective_polar_frequency_per_cm": 340, "ions'_part_of_the_permittivity_33": {"linear": 13.7, "between fields of ±1 MV/cm": 13.7}}}}, "changes": {"from": "HfO2, stress-free", "the polar phase's mean static permittivity": {"r²SCAN+rVV10": 0.2, "r²SCAN": 0.3, "PBEsol": 0.2, "LDA": 0.2, "HSE06": 0.4, "methods_agree_on_the_sign": "too close to tell"}, "the polar phase's e33, in C/m²": {"r²SCAN+rVV10": -0.05, "r²SCAN": -0.08, "PBEsol": -0.05, "LDA": -0.05, "HSE06": -0.08, "methods_agree_on_the_sign": "yes"}, "the polar phase's d33 with its plane clamped, in pm/V": {"r²SCAN+rVV10": -0.25, "r²SCAN": -0.34, "PBEsol": -0.27, "LDA": -0.22, "HSE06": -0.38, "methods_agree_on_the_sign": "yes"}, "the tetragonal phase's mean static permittivity": {"r²SCAN+rVV10": -45.5, "r²SCAN": -91.8, "PBEsol": -49.4, "LDA": -20.6, "HSE06": -53.0, "methods_agree_on_the_sign": "yes"}, "the monoclinic phase's mean static permittivity": {"r²SCAN+rVV10": 0.1, "r²SCAN": 0.2, "PBEsol": 0.4, "LDA": 0.2, "HSE06": 0.1, "methods_agree_on_the_sign": "too close to tell"}}, "r²SCAN+rVV10_structure_of_the_polar_phase": {"cell_A": [[10.481, 0.0, 0.0], [0.0, 10.059, 0.0], [0.0, 0.0, 10.129]], "fractional_positions": {"Al": "0.9477 0.9706 0.9666", "Hf": "0.9849 0.9902 0.5032; 0.0138 0.7606 0.7552; 0.0202 0.7595 0.2485; 0.9862 0.4870 0.0016; 0.9853 0.4947 0.5023; 0.0146 0.2570 0.7515; 0.0126 0.2654 0.2671; 0.7598 0.9938 0.7433; 0.7770 0.9913 0.2430; 0.7330 0.7555 0.0029; 0.7345 0.7594 0.4969; 0.7687 0.4924 0.2512; 0.7387 0.2555 0.0004; 0.7339 0.2571 0.4999; 0.4829 0.9920 0.0025; 0.4841 0.9883 0.5007; 0.5145 0.7610 0.7522; 0.5180 0.7598 0.2526; 0.4892 0.4943 0.0003; 0.4845 0.4897 0.4998; 0.5164 0.2584 0.7480; 0.5210 0.2572 0.2500; 0.2623 0.9938 0.7545; 0.2670 0.9900 0.2556; 0.2323 0.7596 0.0045; 0.2332 0.7590 0.5053; 0.2646 0.4984 0.7488; 0.2682 0.4927 0.2488; 0.2528 0.2635 0.9901; 0.2359 0.2584 0.5017", "Gd": "0.7623 0.4939 0.7508", "O": "0.8525 0.8569 0.8687; 0.8828 0.8526 0.6218; 0.8684 0.8550 0.3688; 0.8944 0.8553 0.1128; 0.9412 0.5961 0.8338; 0.8217 0.5923 0.5544; 0.9383 0.5867 0.3161; 0.8172 0.5864 0.0702; 0.8775 0.3441 0.8820; 0.8876 0.3491 0.6206; 0.8681 0.3556 0.3777; 0.8886 0.3515 0.1304; 0.9331 0.0824 0.8144; 0.8160 0.0872 0.5657; 0.9385 0.0901 0.3217; 0.8461 0.0906 0.0621; 0.6078 0.9038 0.8742; 0.6313 0.8911 0.6237; 0.6183 0.8956 0.3747; 0.6404 0.8950 0.1250; 0.6744 0.6720 0.8308; 0.5703 0.6559 0.5741; 0.6844 0.6601 0.3186; 0.5669 0.6601 0.0757; 0.6115 0.3844 0.8811; 0.6256 0.3859 0.6179; 0.6182 0.3932 0.3731; 0.6403 0.3926 0.1250; 0.6846 0.1607 0.8197; 0.5698 0.1518 0.5734; 0.6902 0.1591 0.3156; 0.5746 0.1540 0.0740; 0.3591 0.8614 0.8781; 0.3812 0.8572 0.6279; 0.3677 0.8529 0.3780; 0.3905 0.8574 0.1266; 0.4329 0.5930 0.8228; 0.3198 0.5909 0.5709; 0.4338 0.5884 0.3187; 0.3166 0.5864 0.0706; 0.3692 0.3626 0.8699; 0.3818 0.3549 0.6239; 0.3665 0.3547 0.3725; 0.3928 0.3557 0.1216; 0.4250 0.1001 0.8309; 0.3177 0.0915 0.5774; 0.4355 0.0910 0.3239; 0.3077 0.0927 0.0763; 0.0962 0.8935 0.8960; 0.1321 0.8959 0.6346; 0.1176 0.8926 0.3839; 0.1478 0.8812 0.1404; 0.1861 0.6684 0.8200; 0.0702 0.6588 0.5782; 0.1856 0.6562 0.3283; 0.0758 0.6449 0.0813; 0.1229 0.3979 0.8762; 0.1349 0.3926 0.6268; 0.1186 0.3968 0.3770; 0.1350 0.3577 0.1240; 0.1753 0.1565 0.8341; 0.0695 0.1577 0.5717; 0.1804 0.1579 0.3218"}}, "notes_on_the_results": {"doubts": ["In every method the tetragonal cell has distorted with the cell's own period, and only 34 to 57% of the Hf and Zr that could have eight bonds keep them. That can halve its permittivity.", "The tetragonal phase's ions don't respond linearly to fields of ±1 MV/cm in r²SCAN+rVV10, so its linear values may hold only for much smaller ones."]}, "run_times": ["one phase's search with PET-MAD, and its r²SCAN+rVV10 relaxations in our DFT code, 6 runs (95 atoms): 783 to 4,925 s each on 8 vCPUs (AMD EPYC, Intel Xeon).", "r²SCAN+rVV10 relaxations and responses to fields and strains, for 3 phases, in our DFT code (95 atoms): 4,671 s on 16 vCPUs (AMD EPYC).", "the phases relaxed again in r²SCAN, in our DFT code, with steps from PET-MAD (95 atoms): 251 s on 8 vCPUs (AMD EPYC).", "r²SCAN relaxations and responses to fields and strains, for 3 phases, in our DFT code (95 atoms): 2,445 s on 16 vCPUs (AMD EPYC).", "the phases relaxed again in PBEsol, in our DFT code, with steps from PET-MAD (95 atoms): 138 s on 8 vCPUs (AMD EPYC).", "PBEsol relaxations and responses to fields and strains, for 3 phases, in our DFT code (95 atoms): 2,885 s on 16 vCPUs (Intel Xeon).", "the phases relaxed again in LDA, in our DFT code, with steps from PET-MAD (95 atoms): 338 s on 8 vCPUs (Intel Xeon).", "LDA relaxations and responses to fields and strains, for 3 phases, in our DFT code (95 atoms): 2,902 s on 16 vCPUs (AMD EPYC 9755).", "HSE06 relaxations and responses to fields and strains, for 3 phases, in our DFT code (95 atoms): 560 s on one H100."]}